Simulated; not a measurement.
{"formula": "Rb", "space_group": "Im-3m", "property": "relaxed structure and ground state", "method": {"name": "HSEsol", "program": "dft", "in_general": "The crystal is relaxed with density functional theory in a plane-wave PAW code, using HSEsol, a hybrid of PBEsol with a quarter of exact exchange at short range, with spin. DFT starts from a learned potential's guess (PET-MAD or PET-OMat) where that lies near the starting structure, and from the starting structure too where the guess goes far. A few collinear magnetic orders are tried wherever a moment survives, and the relaxation keeps the starting symmetry unless such an order lowers it. All this is at 0 K, for perfectly ordered crystals, without zero-point energy, spin–orbit coupling, a Hubbard U or long-range dispersion forces. Here r²SCAN relaxes each crystal first and searches its magnetic orders. HSEsol then relaxes it again on a coarser k-mesh, and its energy is corrected to the usual mesh by the change that r²SCAN shows between the two. In HSE06, where we tested it, that leaves an error of about 2 meV per atom in an insulator, and up to 20 in a metal. Where both functionals give a crystal no moments and a gap of over 0.15 eV, and r²SCAN shows that the coarser mesh displaces its structure, that is corrected in the same way.", "caveats": ["HSEsol keeps HSE06's screening length, which HSE06's authors chose partly by its agreement with 13 solids' measured band gaps."]}, "notes": ["HSEsol began from r²SCAN's result, and ran on a coarser k-mesh. Its energy is corrected to the usual mesh by the change that r²SCAN shows between the two, which in a metal leaves it uncertain by 5 to 20 meV per atom."], "structure": {"cell": {"a": 5.651}, "sites": [["Rb", "2a", 0, 0, 0]], "relaxed_in": "HSEsol", "starting_structure": "a measured one from the Crystallography Open Database", "before_relaxation": {"space_group": "Im-3m", "cell": {"a": 5.609}, "sites": [["Rb", "2a", 0, 0, 0]]}}, "values": {"volume_Å3_per_atom": 90.25, "density_g_per_cm3": 1.57, "formation_energy_eV_per_atom": 0.0, "band_gap_eV": 0.0, "magnetic_order": "none"}, "measured": ["Measured at 77 K: a = 5.609 Å (Kelly and Pearson, Canadian Journal of Physics, 1955; COD 9012877). The relaxed volume is 2.3% larger."], "notes_on_the_results": {"notes": ["Relaxed Rb: space group Im-3m, 1 atom in the primitive cell, 90.25 Å³ per atom, 1.57 g/cm³", "Neighbours: Rb has 8 Rb at 4.89 Å [cube].", "Formation energy: 0.000 eV per atom, from bcc Rb (space group Im-3m).", "Magnetism: no moments.", "r²SCAN had relaxed the crystal to 94.90 Å³ per atom.", "Band gap (HSEsol): none, so it is a metal."]}, "run_times": {"this_calculation": ["r²SCAN single point, 3 runs (1 atom): from 2 s (8×8×8 k-mesh) to 3 s (14×14×14 k-mesh) on 4 vCPUs (Intel Xeon), summing to 8 s.", "r²SCAN relaxation, 3 runs (1 atom): from 6 s (2,048 k-points, 2 steps) to 19 s (10×10×10 k-mesh, spin-polarised, 4 steps) on 4 vCPUs (Intel Xeon), summing to 40 s.", "HSEsol relaxation (1 atom, 8×8×8 k-mesh, 5 steps): 35 s on 16 vCPUs (AMD EPYC).", "Together these used 13 vCPU-minutes."]}}